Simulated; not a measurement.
{"formula": "BaMgF4", "space_group": "Cmc2_1", "property": "the electronic and static permittivities, Born charges and optical vibrations at Γ", "method": {"name": "the dielectric response, starting from the crystal as relaxed in HSE06", "program": "our DFT code", "run_in": "HSE06", "as_run": ["Our DFT code calculated the response to a field and the vibrations at Γ by perturbation theory in HSE06, for the relaxed crystal. The force constants come from a coarser k-mesh than usual, and are corrected by the change that r²SCAN shows between the two."], "by_quantity": ["birefringence: HSE06, of the electrons alone, at long wavelengths; in size", "refractive index: HSE06, of the electrons alone, at long wavelengths"], "in_general": "Perturbation theory gives the electronic permittivity and, except in most magnets, the Born charges. Where it can't take the ground state's functional, another stands in. Harmonic vibrations give the ions' part. Against measurements, r²SCAN's electronic permittivity was typically 5% off (HSE06's 2%), at worst 31% high or 66% low, and the top frequency 3%. Across 120 crystals, r²SCAN's static permittivity was typically 4% off below 20, and 21% above. Our DFT code gives the electrons' response and force constants. A repeat uses VASP. Our own scripts take slopes where runs give only forces or Berry phases, impose symmetry and sum rules, find the modes, and apply Gonze and Lee's formulas."}, "notes": ["Our DFT code calculated the response to a field and the vibrations at Γ by perturbation theory in HSE06, for the relaxed crystal. The force constants come from a coarser k-mesh than usual, and are corrected by the change that r²SCAN shows between the two."], "values": {"electronic_permittivity": 2.15, "static_permittivity": 11.9, "refractive_index": 1.465, "birefringence": 0.03, "lowest_optical_vibration_at_Γ_in_cm⁻¹": 48, "highest_vibration_at_Γ_without_the_longitudinal_shift_in_cm⁻¹": 492, "highest_vibration_at_Γ_with_the_longitudinal_shift_in_cm⁻¹": 549}, "structure": {"cell": {"a": 4.114, "b": 14.719, "c": 5.858}, "sites": [["Ba", "4a", 0, 0.1507, 0], ["Mg", "4a", 0, 0.4162, 0.0422], ["F", "4a", 0, 0.0792, 0.556], ["F", "4a", 0, 0.3045, 0.2317], ["F", "4a", 0, 0.3381, 0.7738], ["F", "4a", 0, 0.4729, 0.3581]], "relaxed_in": "HSE06", "starting_structure": "a measured one from the Crystallography Open Database"}, "notes_on_the_results": {"notes": ["Electronic permittivity ε∞, with the ions held: 2.19 along a, 2.10 along b and 2.16 along c, with a mean of 2.15. Well below the gap and above the vibrations, the mean gives a refractive index of 1.465, and the birefringence is 0.030.", "Born charges in e, as means over directions: Ba +2.60 (principal values +2.28, +2.69 and +2.82), Mg +2.04, F1 −1.13 (principal values −1.30, −1.18 and −0.90), F2 −1.20 (principal values −1.40, −1.20 and −1.00), F3 −1.19 (principal values −1.30, −1.30 and −0.97), F4 −1.12. For a shift and a field along c they are +2.61, +2.10, −1.14, −1.18, −1.30 and −1.09.", "Static permittivity, with the ions free and the cell held: 8.28 along a, 19.0 along b and 8.41 along c, with a mean of 11.9. Of the 9.73 that the ions add to the mean, 4.38 comes from the vibration at 48 cm⁻¹ (kinetic energy 55% Ba and 41% F), 0.93 from that at 266 cm⁻¹ (56% Mg and 44% F) and 0.89 from that at 153 cm⁻¹ (63% F and 28% Ba). The polar vibrations' mean frequency, weighted by what each adds and taken over inverse squares, is 68 cm⁻¹.", "Optical vibrations at Γ, without the longitudinal shift, run from 48 to 492 cm⁻¹, and number 33. The lowest one's kinetic energy is 55% Ba and 41% F, and the highest one's 66% F and 33% Mg. With the field that a long polar wave brings, the highest frequency in any direction is 549 cm⁻¹, and that vibration's kinetic energy is 52% Mg and 48% F."]}, "run_times": {"this_calculation": ["Our DFT code, HSE06 DFPT Γ-point phonons with their ground state (12 atoms, 36 k-points): 9.2 min on 16 vCPUs (AMD EPYC).", "Our DFT code, r²SCAN DFPT Γ-point phonons with their ground state, 2 runs (12 atoms): 55 s (36 k-points) and 68 s (48 k-points) on 16 vCPUs (AMD EPYC).", "Our DFT code, HSE06 single point (12 atoms, 20 k-points): 15 s on 16 vCPUs (AMD EPYC).", "Our DFT code, HSE06 DFPT permittivity and Born charges with their ground state (12 atoms, 20 k-points): 90 s on 16 vCPUs (AMD EPYC).", "Together these used 3.5 vCPU-hours."]}}